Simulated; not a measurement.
{"formula": "Ba3Pt3Ga", "space_group": "C2/m", "property": "orbital make-up of the electronic states", "method": {"name": "r²SCAN, with Löwdin's projections of the states", "program": "our DFT code", "known_error": "In our tests on 61 crystals, our DFT code and VASP agreed within 0.05 eV on a centre and 1 point on a share nine times in ten, but another choice of orbitals often changes a share by 10 to 60% of itself, and typically moves a centre by 0.1 eV, or by 0.3 for an early metal's d and 0.7 for a metal's p."}, "notes": ["Our DFT code projects the states on free atoms' orbitals, made orthogonal by Löwdin's method, and our own script averages over energy, so counts and shares are approximate.", "A shell's centre is the mean energy of the middle 80% of its filled states, over all its element's atoms, and its marks are the means around their 10% and 90% points. Its count includes its share of the bonds, so a formally empty shell has one too.", "Energies are from the Fermi level, and states are counted down to −12 eV, or −17 for Ba 5p, Ga 4s and Ga 4p. A shell may have gaps between its marks, so its centre is a mean and needn't be a level. Weight in a distant band can pull a mark far out, and the centre too.", "Densities of states are of both spins, and are converged to about 5%, except beside narrow peaks and in dips. Those at the Fermi level are averaged over about 0.1 eV, so beside a steep edge they take in its tail.", "The rest of the states lies in shells that aren't named, such as most elements' outer s, or in no orbital, as between the atoms. Most metals' empty p shells aren't projected on, so their neighbours' counts and shares take in part of that weight.", "The empty d shell of Ba is projected on for the shares, and not for the counts.", "The d shell of Ba is wide enough to take in part of the neighbours' states, so its weight at the Fermi level can be too high.", "These states are calculated without spin–orbit coupling, which would split Ba 5p and Pt 5d."], "caution": "The crystal's structure or ground state is in some doubt; see the notes after the results.", "values": {"filled_shells": {"Ba 5p": {"electrons_per_atom": 6.0, "centre_eV": -13.84, "lower_mark_eV": -14.2, "upper_mark_eV": -13.5}, "Pt 5d": {"electrons_per_atom": 9.3, "centre_eV": -2.79, "lower_mark_eV": -3.9, "upper_mark_eV": -1.7}, "Ga 4s": {"electrons_per_atom": 1.5, "centre_eV": -6.46, "lower_mark_eV": -8.2, "upper_mark_eV": -1.2}, "Ga 4p": {"electrons_per_atom": 2.4, "centre_eV": -3.07, "lower_mark_eV": -7.0, "upper_mark_eV": -0.4}}, "states_at_the_fermi_level_per_eV_per_atom": 0.4, "mean_states_per_eV_per_atom_in_ranges_from_the_fermi_level": {"−1.5 to 0 eV": 0.43, "−0.3 to 0 eV": 0.4, "0 to 0.3 eV": 0.45, "0 to 1.5 eV": 0.64}, "shares_at_the_fermi_level_percent": {"Ba 5d": 39, "Ga 4p": 20, "Pt 5d": 14, "Ga 4s": 3, "the rest": 24}, "states_at_the_fermi_level_per_eV_per_atom_of_its_element": {"Ba 5d": 0.37, "Pt 5d": 0.13, "Ga 4s": 0.079, "Ga 4p": 0.55}}, "structure": {"cell": {"a": 11.934, "b": 4.506, "c": 15.782, "beta": 110.47}, "sites": [["Ba", "4i", 0.0195, 0, 0.3857], ["Ba", "4i", 0.1004, 0, 0.9238], ["Ba", "4i", 0.2412, 0, 0.2226], ["Pt", "4i", 0.3008, 0, 0.4558], ["Pt", "4i", 0.391, 0, 0.9232], ["Pt", "4i", 0.4435, 0, 0.7581], ["Ga", "4i", 0.2671, 0, 0.6087]], "relaxed_in": "r²SCAN", "starting_structure": "a calculated one from the Alexandria database"}, "ground_state": {"method": "r²SCAN", "program": "our DFT code", "energy_above_hull_meV_per_atom": 60, "magnetic_order": "none"}, "notes_on_the_results": {"notes": ["Within 1.5 eV of the Fermi level the density of states, per eV and atom and averaged over about 0.1 eV, is highest (0.88) at +1.35 eV. Within 1.5 eV of the Fermi level it is lowest (0.25) at −0.75 eV.", "The remaining notes are on the crystal's structure and ground state.", "The crystal's relaxation moved far from the starting structure."]}, "run_times": {"this_property": ["Our DFT code, r²SCAN single point with density of states, 2 runs (14 atoms, 9×9×9 k-mesh, 16×16×16 k-mesh for the density of states): 9.5 to 9.7 min each on 16 vCPUs (Intel Xeon).", "Of these, the runs added for the analysis of the shells (methods run: r²SCAN) used 2.6 vCPU-hours.", "Of these, the runs added for the analysis of the Fermi level (methods run: r²SCAN) used 2.5 vCPU-hours.", "A calculation may also rest on runs that weren't added for it."]}}